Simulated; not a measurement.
{"material": "amorphous Sn₅₄In₂₉Ge₁₇ oxide", "family": "amorphous oxide semiconductors", "design": {"base": "Sn", "second": "Ge", "second_percent": 17, "third": "In", "third_percent": 29, "fourth": null, "fourth_percent": 0}, "nominal_atomic_percent": {"Ge": 5.95, "In": 10.16, "O": 64.97, "Sn": 18.91}, "method": "One cell of this glass, which learned potentials quenched from the melt and DFT then relaxed. One cell's values scatter about the glass's. Springs kept the hot anions from pairing. So fast a quench leaves more disorder than a real glass has, and the composition may really crystallise or unmix. VASP then calculated the cells in r²SCAN+rVV10 at one k-point, without spin. A cell counts as relaxed if no force is over 0.15 eV/Å. A learned potential proposes how the ions follow a strain or a field, and directions in which it slides are pinned. That can leave one cell's modulus a fifth too high. The moduli are Voigt's averages, an upper bound. Neighbours are counted within 1.32 times the cation's usual distance to its three nearest anions, and their means are over the cations. The mean bond length averages each kind of bond's median. The formation energy is from the elements' crystals and molecules, whose runs had their own cutoff and k-meshes, with no correction. The electrons' responses are plain r²SCAN's. ε∞ is from our DFT code, by perturbation theory on a 3×3×3 mesh, with the cells as VASP had relaxed them. The ions' part of κ is VASP's, with Born charges from a finite field at one k-point. The spectrum is VASP's, of independent electrons on a 3×3×3 mesh, with the empty bands raised by HSE06's shift. Tauc's line is fitted where α is 30,000 to 200,000 per cm, and no gap is given where it ends well below the cells' lowest transitions. The index is at 633 nm, from our DFT code's ε∞, with that spectrum's dispersion.", "check_against_measurements": {"summary": "Against measurements on dense films and bulk glasses of oxides and oxynitrides, this method's mean error, and its root-mean-square error in a change, were: density 1% low and 5% (45 cases); Young's modulus 18% low and 21% (29 cases); index 1% high and 3% (34 cases); dielectric constant κ 3% low and 37% (76 cases); Tauc gap 13% low and 23% (31 cases, and 1 with no value). Over amorphous materials of all sorts, they were 1% high and 2% for 50 bond lengths, and 1% high and 13% for 53 coordination numbers. No formation energy or thermal conductivity was compared. Those cases had ε∞ from VASP's finite field at one k-point, so the index and κ with our DFT code's ε∞ haven't been compared with measurements.", "properties": {"density": {"bar": "met", "least_change_taken_as_resolved": "12%"}, "Young's modulus": {"bar": "missed, with an error in a change of 21% (23% among films), against a bar of 11% and 64% for predicting no change", "least_change_taken_as_resolved": "26%"}, "refractive index": {"bar": "missed, with an error in a change of 4.1% among films, against a bar of 3.5% and 19% for predicting no change", "least_change_taken_as_resolved": "7%"}, "dielectric constant κ": {"bar": "missed, with an error in a change of 37% (45% among films), against a bar of 15% and 90% for predicting no change", "least_change_taken_as_resolved": "57%"}, "mean bond length": {"bar": "missed, with an error in a change of 2.7% among films, against a bar of 2% and 22% for predicting no change", "least_change_taken_as_resolved": "4%"}, "mean coordination number": {"bar": "missed, with an error in a change of 13% (15% among films), against a bar of 10% and 69% for predicting no change", "least_change_taken_as_resolved": "17%"}}}, "atoms_in_the_cell": {"Ge": 6, "In": 10, "O": 65, "Sn": 19}, "density_g_per_cm3": 6.338, "mean_coordination": 5.629, "mean_bond_length_angstrom": 2.057, "formation_energy_ev_per_atom": -1.75, "static_dielectric_constant": 15.235, "refractive_index": 2.093, "electronic_dielectric_constant": 4.175, "hse06_gap_between_levels_at_gamma_ev": 2.472, "failures": ["It gave no elastic constants. They came out unstable, which this method's noise can cause."], "structure_from_the_learned_potential": {"cubic_cell_side_angstrom": 10.887, "positions_angstrom": {"Ge": [[7.99, 0.473, 4.853], [6.913, 3.299, 10.387], [0.642, 9.776, 7.268], [8.955, 10.677, 1.743], [2.302, 2.521, 10.86], [6.052, 7.173, 10.256]], "In": [[0.672, 0.247, 4.506], [7.101, 8.738, 7.052], [7.322, 5.219, 7.853], [5.769, 10.452, 2.931], [4.434, 4.623, 1.013], [4.074, 4.5, 8.38], [9.894, 2.835, 5.598], [5.992, 10.422, 10.467], [2.188, 5.523, 5.902], [9.401, 9.98, 9.507]], "O": [[6.34, 8.485, 3.528], [1.765, 6.611, 9.751], [7.999, 6.349, 1.757], [9.219, 1.193, 8.862], [7.317, 10.181, 8.572], [0.376, 6.353, 6.882], [1.03, 9.686, 2.966], [9.945, 7.868, 10.269], [9.267, 9.001, 2.077], [3.97, 2.032, 5.092], [2.787, 0.24, 6.89], [2.272, 0.783, 0.46], [8.166, 10.678, 0.192], [5.798, 7.53, 8.501], [2.053, 9.233, 0.254], [5.679, 4.393, 6.82], [0.501, 10.538, 9.047], [7.874, 1.888, 6.115], [8.11, 9.82, 5.62], [8.146, 6.955, 7.039], [2.697, 4.636, 4.018], [9.77, 7.927, 4.496], [0.058, 3.088, 7.54], [1.034, 9.251, 5.574], [4.706, 10.832, 1.275], [6.386, 3.847, 1.147], [2.823, 7.249, 4.626], [3.254, 2.904, 1.633], [5.531, 1.38, 7.18], [6.125, 0.642, 4.734], [7.507, 6.186, 9.95], [2.369, 0.805, 3.34], [0.236, 0.506, 6.652], [10.222, 0.959, 1.69], [6.369, 1.637, 9.948], [8.821, 3.554, 3.158], [5.342, 5.88, 2.744], [4.231, 9.771, 9.301], [0.485, 2.872, 10.774], [6.484, 8.544, 0.299], [9.626, 1.085, 4.449], [10.146, 8.728, 7.784], [2.017, 8.82, 8.106], [1.14, 2.37, 5.164], [5.812, 4.413, 9.534], [7.74, 0.233, 2.967], [0.396, 5.861, 4.462], [7.852, 6.147, 4.335], [0.784, 3.245, 2.738], [9.969, 5.281, 9.335], [7.909, 3.347, 8.62], [0.919, 7.183, 2.142], [4.471, 6.532, 10.694], [5.042, 9.136, 6.517], [3.515, 6.337, 7.396], [8.906, 4.5, 6.244], [2.724, 3.771, 7.005], [8.695, 3.293, 0.059], [10.403, 5.02, 1.318], [2.408, 1.678, 9.077], [2.646, 5.53, 1.432], [3.272, 3.846, 10.201], [3.599, 8.308, 1.968], [6.059, 3.418, 3.867], [4.065, 9.791, 4.034]], "Sn": [[2.386, 10.559, 9.616], [1.106, 5.216, 2.641], [9.536, 6.272, 5.67], [4.38, 0.052, 5.761], [2.744, 10.27, 1.957], [8.193, 7.788, 3.192], [9.957, 3.121, 9.247], [10.011, 2.965, 1.649], [7.361, 1.33, 8.113], [3.935, 8.196, 7.927], [1.746, 2.002, 7.135], [9.221, 6.165, 0.169], [0.159, 7.044, 8.729], [4.504, 7.536, 3.541], [0.917, 7.99, 4.0], [7.174, 4.741, 2.959], [5.791, 2.783, 5.656], [2.658, 2.707, 3.621], [2.456, 7.3, 0.578]]}}, "structure_relaxed_by_dft": {"cubic_cell_side_angstrom": 10.853, "positions_angstrom": {"Ge": [[7.933, 0.478, 4.826], [6.881, 3.224, 10.47], [0.714, 9.784, 7.207], [8.938, 10.649, 1.742], [2.254, 2.532, 10.803], [6.018, 7.145, 10.184]], "In": [[0.659, 0.273, 4.439], [7.116, 8.713, 7.001], [7.424, 5.224, 7.808], [5.726, 10.414, 2.93], [4.452, 4.554, 0.936], [3.999, 4.554, 8.457], [9.862, 2.83, 5.562], [5.999, 10.358, 10.45], [2.19, 5.494, 5.873], [9.413, 9.988, 9.439]], "O": [[6.282, 8.429, 3.457], [1.611, 6.52, 9.783], [8.039, 6.308, 1.784], [9.189, 1.226, 8.825], [7.329, 10.142, 8.524], [0.388, 6.327, 6.839], [1.017, 9.675, 2.896], [9.812, 7.847, 10.173], [9.25, 8.977, 2.096], [3.933, 2.034, 5.128], [2.749, 0.213, 6.905], [2.236, 0.787, 0.457], [8.182, 10.628, 0.175], [5.847, 7.506, 8.418], [2.048, 9.207, 0.204], [5.676, 4.382, 6.998], [0.548, 10.556, 8.979], [7.847, 1.864, 6.139], [8.048, 9.72, 5.467], [8.232, 6.97, 7.039], [2.746, 4.625, 4.008], [9.782, 7.89, 4.457], [0.055, 3.095, 7.519], [1.092, 9.243, 5.513], [4.687, 10.797, 1.249], [6.418, 3.676, 1.316], [2.816, 7.213, 4.566], [3.282, 2.882, 1.584], [5.474, 1.353, 7.211], [6.082, 0.658, 4.725], [7.395, 6.024, 9.951], [2.389, 0.809, 3.33], [0.232, 0.533, 6.583], [10.218, 0.957, 1.744], [6.365, 1.563, 9.972], [8.862, 3.568, 3.214], [5.381, 5.836, 2.635], [4.25, 9.738, 9.261], [0.426, 2.789, 10.729], [6.489, 8.475, 0.303], [9.571, 1.08, 4.424], [10.144, 8.76, 7.711], [2.014, 8.736, 8.072], [1.142, 2.41, 5.128], [5.536, 4.226, 9.871], [7.684, 0.266, 2.92], [0.398, 5.787, 4.42], [7.814, 6.146, 4.36], [0.848, 3.238, 2.678], [9.852, 5.261, 9.244], [7.769, 3.352, 8.685], [0.905, 7.168, 2.093], [4.361, 6.593, 10.469], [5.035, 9.116, 6.479], [3.496, 6.329, 7.369], [8.874, 4.484, 6.249], [2.752, 3.771, 6.992], [8.676, 3.266, 0.101], [10.421, 4.995, 1.263], [2.474, 1.707, 9.045], [2.795, 5.619, 1.549], [2.948, 4.025, 10.178], [3.604, 8.303, 1.917], [6.053, 3.506, 4.032], [4.019, 9.766, 4.009]], "Sn": [[2.419, 10.552, 9.575], [1.155, 5.213, 2.601], [9.541, 6.239, 5.62], [4.331, 0.04, 5.724], [2.74, 10.25, 1.927], [8.16, 7.777, 3.201], [9.905, 3.127, 9.221], [10.002, 2.958, 1.66], [7.312, 1.327, 8.12], [3.955, 8.172, 7.898], [1.748, 2.024, 7.104], [9.182, 6.13, 0.15], [0.127, 7.064, 8.657], [4.476, 7.43, 3.447], [0.932, 7.985, 3.945], [7.177, 4.707, 2.98], [5.725, 2.799, 5.766], [2.688, 2.709, 3.592], [2.462, 7.281, 0.526]]}}, "run_times": ["r²SCAN response to a field in our DFT code, 4 runs (100 atoms): 29 to 35 s each on one H100."]}